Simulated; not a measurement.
{"series": "A metal's adatom takes a ligand from the terrace and desorbs (the metal and its face: W on W(110); the atoms of that element that it already has: 2; its other ligands, which are O atoms: 1; the atoms of that element on the cell's terrace: 4)", "what_changes": "the element that it takes", "about": "These values are gathered from the members' own records, and the series may have further members that aren't given here. A pair of members is compared in the methods that have both. The methods disagree on it if two put it in opposite orders, each by more than any stated margin, and it's otherwise too close to tell if one is within that margin. Signs are counted likewise. A percentage is null where the mean size is within the margin. Agreement between methods doesn't show that they're right.", "quantities": [{"quantity": "the barrier to the ligand's uptake, from the lowest earlier minimum, in eV", "methods_and_checks": ["Plane-wave PAW DFT on slabs in the DFT code, with no zero-point terms. A learned potential proposed the structures, r²SCAN+rVV10 converged them, and any other method is a single point on those. This sort of step hasn't been checked against measurements. In a related check of 14 measured bonds of H, O, Cl and I atoms to metals, r²SCAN+rVV10 overbound by a mean 12% (28% in the four with a halogen), where RPBE erred by 5%. RPBE has no dispersion term, so can put a state that dispersion binds, as it does a large adsorbed molecule, far too high. The methods' agreement is therefore also counted without it. Each member's path starts from just one arrangement. So a difference of several tenths of an eV, or as much as a barrier itself, may only reflect the side from which the ligand comes, or a missed path."], "members": [{"member": "F", "note": "Its own record lists a doubt. It counts from a form of the surface 0.16 eV below the prepared one. Its path ends 0.77 eV above the lowest adsorbed product found.", "r²SCAN+rVV10": 0.8, "rev-vdW-DF2": 0.71, "RPBE": 0.55}, {"member": "Cl", "note": "Its own record lists a doubt. It counts from a form of the surface 0.11 eV below the prepared one. The barrier counts from before a move of 2.7 Å to the path's start, whose own saddle wasn't located. Its path ends 0.31 eV above the lowest adsorbed product found. ", "r²SCAN+rVV10": 0.78, "rev-vdW-DF2": 0.59, "RPBE": 0.7}], "agreement": {"margin": 0.03, "all methods but RPBE": {"on_each_member's_sign": {"agree": 2, "disagree": 0}, "on_each_pair's_order": {"agree": 0, "disagree": 0, "too_close_to_tell": 1}}, "all methods": {"on_each_member's_sign": {"agree": 2, "disagree": 0}, "on_each_pair's_order": {"agree": 0, "disagree": 1}}, "rev-vdW-DF2 against r²SCAN+rVV10": {"on_each_member's_sign": {"agree": 2, "disagree": 0}, "on_each_pair's_order": {"agree": 0, "disagree": 0, "too_close_to_tell": 1}, "mean_difference": -0.14, "mean_absolute_difference_as_percent_of_the_mean_size": 17.7, "mean_absolute_difference_in_changes_between_members_as_percent_of_their_mean_size": null}, "RPBE against r²SCAN+rVV10": {"on_each_member's_sign": {"agree": 2, "disagree": 0}, "on_each_pair's_order": {"agree": 0, "disagree": 0, "too_close_to_tell": 1}, "mean_difference": -0.165, "mean_absolute_difference_as_percent_of_the_mean_size": 20.9, "mean_absolute_difference_in_changes_between_members_as_percent_of_their_mean_size": null}}}, {"quantity": "the reaction energy of the ligand's uptake, to the lowest adsorbed product found, in eV", "methods_and_checks": ["Plane-wave PAW DFT on slabs in the DFT code, with no zero-point terms. A learned potential proposed the structures, r²SCAN+rVV10 converged them, and any other method is a single point on those. This sort of step hasn't been checked against measurements. In a related check of 14 measured bonds of H, O, Cl and I atoms to metals, r²SCAN+rVV10 overbound by a mean 12% (28% in the four with a halogen), where RPBE erred by 5%. RPBE has no dispersion term, so can put a state that dispersion binds, as it does a large adsorbed molecule, far too high. The methods' agreement is therefore also counted without it."], "members": [{"member": "F", "note": "Its own record lists a doubt. It counts from a form of the surface 0.16 eV below the prepared one.", "r²SCAN+rVV10": -0.03, "rev-vdW-DF2": -0.01, "RPBE": -0.04}, {"member": "Cl", "note": "Its own record lists a doubt. It counts from a form of the surface 0.11 eV below the prepared one.", "r²SCAN+rVV10": 0.46, "rev-vdW-DF2": 0.29, "RPBE": 0.16}], "agreement": {"margin": 0.03, "all methods but RPBE": {"on_each_member's_sign": {"agree": 1, "disagree": 0, "too_close_to_tell": 1}, "on_each_pair's_order": {"agree": 1, "disagree": 0}}, "all methods": {"on_each_member's_sign": {"agree": 1, "disagree": 0, "too_close_to_tell": 1}, "on_each_pair's_order": {"agree": 1, "disagree": 0}}, "rev-vdW-DF2 against r²SCAN+rVV10": {"on_each_member's_sign": {"agree": 1, "disagree": 0, "too_close_to_tell": 1}, "on_each_pair's_order": {"agree": 1, "disagree": 0}, "mean_difference": -0.075, "mean_absolute_difference_as_percent_of_the_mean_size": 38.8, "mean_absolute_difference_in_changes_between_members_as_percent_of_their_mean_size": 38.8}, "RPBE against r²SCAN+rVV10": {"on_each_member's_sign": {"agree": 1, "disagree": 0, "too_close_to_tell": 1}, "on_each_pair's_order": {"agree": 1, "disagree": 0}, "mean_difference": -0.155, "mean_absolute_difference_as_percent_of_the_mean_size": 63.3, "mean_absolute_difference_in_changes_between_members_as_percent_of_their_mean_size": 59.2}}}, {"quantity": "the desorption energy of the lowest adsorbed product found, in eV", "methods_and_checks": ["Plane-wave PAW DFT on slabs in the DFT code, with no zero-point terms. A learned potential proposed the structures, r²SCAN+rVV10 converged them, and any other method is a single point on those. This sort of step hasn't been checked against measurements. In a related check of 14 measured bonds of H, O, Cl and I atoms to metals, r²SCAN+rVV10 overbound by a mean 12% (28% in the four with a halogen), where RPBE erred by 5%. RPBE has no dispersion term, so can put a state that dispersion binds, as it does a large adsorbed molecule, far too high. The methods' agreement is therefore also counted without it."], "members": [{"member": "F", "note": "Its own record lists a doubt.", "r²SCAN+rVV10": 5.21, "rev-vdW-DF2": 4.67, "RPBE": 3.31}, {"member": "Cl", "note": "Its own record lists a doubt.", "r²SCAN+rVV10": 5.49, "rev-vdW-DF2": 5.16, "RPBE": 3.38}], "agreement": {"margin": 0.03, "all methods but RPBE": {"on_each_member's_sign": {"agree": 2, "disagree": 0}, "on_each_pair's_order": {"agree": 1, "disagree": 0}}, "all methods": {"on_each_member's_sign": {"agree": 2, "disagree": 0}, "on_each_pair's_order": {"agree": 1, "disagree": 0}}, "rev-vdW-DF2 against r²SCAN+rVV10": {"on_each_member's_sign": {"agree": 2, "disagree": 0}, "on_each_pair's_order": {"agree": 1, "disagree": 0}, "mean_difference": -0.435, "mean_absolute_difference_as_percent_of_the_mean_size": 8.1, "mean_absolute_difference_in_changes_between_members_as_percent_of_their_mean_size": 75.0}, "RPBE against r²SCAN+rVV10": {"on_each_member's_sign": {"agree": 2, "disagree": 0}, "on_each_pair's_order": {"agree": 1, "disagree": 0}, "mean_difference": -2.0, "mean_absolute_difference_as_percent_of_the_mean_size": 37.5, "mean_absolute_difference_in_changes_between_members_as_percent_of_their_mean_size": 75.0}}}, {"quantity": "the reaction energy, to the product in the gas, in eV", "methods_and_checks": ["Plane-wave PAW DFT on slabs in the DFT code, with no zero-point terms. A learned potential proposed the structures, r²SCAN+rVV10 converged them, and any other method is a single point on those. This sort of step hasn't been checked against measurements. In a related check of 14 measured bonds of H, O, Cl and I atoms to metals, r²SCAN+rVV10 overbound by a mean 12% (28% in the four with a halogen), where RPBE erred by 5%. RPBE has no dispersion term, so can put a state that dispersion binds, as it does a large adsorbed molecule, far too high. The methods' agreement is therefore also counted without it."], "members": [{"member": "F", "note": "Its own record lists a doubt. It counts from a form of the surface 0.16 eV below the prepared one.", "r²SCAN+rVV10": 5.18, "rev-vdW-DF2": 4.65, "RPBE": 3.27}, {"member": "Cl", "note": "Its own record lists a doubt. It counts from a form of the surface 0.11 eV below the prepared one.", "r²SCAN+rVV10": 5.96, "rev-vdW-DF2": 5.45, "RPBE": 3.54}], "agreement": {"margin": 0.03, "all methods but RPBE": {"on_each_member's_sign": {"agree": 2, "disagree": 0}, "on_each_pair's_order": {"agree": 1, "disagree": 0}}, "all methods": {"on_each_member's_sign": {"agree": 2, "disagree": 0}, "on_each_pair's_order": {"agree": 1, "disagree": 0}}, "rev-vdW-DF2 against r²SCAN+rVV10": {"on_each_member's_sign": {"agree": 2, "disagree": 0}, "on_each_pair's_order": {"agree": 1, "disagree": 0}, "mean_difference": -0.52, "mean_absolute_difference_as_percent_of_the_mean_size": 9.3, "mean_absolute_difference_in_changes_between_members_as_percent_of_their_mean_size": 2.6}, "RPBE against r²SCAN+rVV10": {"on_each_member's_sign": {"agree": 2, "disagree": 0}, "on_each_pair's_order": {"agree": 1, "disagree": 0}, "mean_difference": -2.17, "mean_absolute_difference_as_percent_of_the_mean_size": 38.9, "mean_absolute_difference_in_changes_between_members_as_percent_of_their_mean_size": 65.4}}}]}